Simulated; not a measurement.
{"formula": "YAlO3", "space_group": "Pnma", "property": "relaxed structure and ground state", "method": {"name": "vdW-DF2", "program": "VASP 6.6.1", "in_general": "The crystal is relaxed with density functional theory in VASP, a plane-wave PAW code, using vdW-DF2, a nonlocal van der Waals functional, with spin. DFT starts from a learned potential's guess (PET-MAD or PET-OMat) where that lies near the starting structure, and from the starting structure too where the guess goes far. A few collinear magnetic orders are tried wherever a moment survives, and the relaxation keeps the starting symmetry unless such an order lowers it. All this is at 0 K, for perfectly ordered crystals, without zero-point energy, spin–orbit coupling or a Hubbard U. VASP gives the energies, forces and stresses, and our own optimiser moves the atoms and the cell, with the stress corrected for the finite cutoff."}, "values": {"volume_Å3_per_atom": 10.87, "density_g_per_cm3": 5.01, "formation_energy_eV_per_atom": -3.659, "band_gap_eV": 5.6, "least_direct_gap_eV": 5.63, "magnetic_order": "none"}, "structure": {"cell": {"a": 5.459, "b": 7.535, "c": 5.284}, "sites": [["Y", "4c", 0.0554, 0.25, 0.4875], ["Al", "4a", 0, 0, 0], ["O", "4c", 0.4751, 0.25, 0.588], ["O", "8d", 0.2048, 0.5462, 0.7044]], "relaxed_in": "vdW-DF2", "starting_structure": "a calculated one from the Materials Project", "before_relaxation": {"space_group": "Pnma", "cell": {"a": 5.317, "b": 7.372, "c": 5.176}, "sites": [["Y", "4c", 0.0523, 0.25, 0.4881], ["Al", "4a", 0, 0, 0], ["O", "4c", 0.4787, 0.25, 0.5832], ["O", "8d", 0.2066, 0.5439, 0.7063]]}}, "notes_on_the_results": {"notes": ["Relaxed YAlO₃: space group Pnma, 20 atoms in the primitive cell, 10.87 Å³ per atom, 5.01 g/cm³", "Neighbours: Y has 8 O at 2.29 to 2.64 Å [1 more O at 3.07 Å]. Al has 6 O (2 at 1.94, 2 at 1.95 and 2 at 1.97 Å) [AlO₆ octahedron]. O1 has 2 Al at 1.94 Å (151° apart) and 2 Y at 2.29 and 2.35 Å. O2 has 2 Al at 1.95 and 1.97 Å (151° apart) and 3 Y (1 at 2.32, 1 at 2.51 and 1 at 2.64 Å). The shortest Y–Al distance is 3.07 Å, Y–Y 3.71 Å and Al–Al 3.77 Å.", "Formation energy: −3.659 eV per atom, from hcp Y (space group P6_3/mmc), fcc Al (space group Fm-3m) and O₂ molecules.", "Magnetism: no moments survive from a start with parallel spins.", "Band gap (vdW-DF2): 5.60 eV, indirect, from Γ to a point near k = (0, 0, 0.22). At their nearest, the two edges' k-points lie 0.26 Å⁻¹ apart. The least direct gap is 5.63 eV, at Γ. Here k is in the reciprocal axes of the conventional cell."]}, "run_times": {"this_calculation": ["VASP, vdW-DF2 single point, 2 runs (20 atoms): 73 s (96 k-points) and 3.4 min (24 k-points, spin-polarised, light settings) on 32 vCPUs (AMD EPYC).", "The learned potential PET-OMat, finite-difference Hessian to precondition DFT's relaxation (20 atoms): 12 s on 4 vCPUs (AMD EPYC).", "VASP, vdW-DF2 relaxation (20 atoms, 24 k-points, 6 steps): 3.6 min on 32 vCPUs (AMD EPYC).", "VASP, vdW-DF2 single point with band energies (20 atoms, 54 k-points, bands at 91 k-points): 2.3 min on 32 vCPUs (Intel Xeon).", "Together these used 5.6 vCPU-hours."]}}